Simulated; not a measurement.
{"defect": "a vacancy of Si", "place": "4.4 Å into the Si from interface 4, the lower (110) face of Si under SiO₂", "stack": "HfO₂/SiO₂ on Si(110)", "series": ["the Si vacancy in a stack of HfO₂/SiO₂ on Si(110), by its depth at interface 4, the lower (110) face of Si under SiO₂"], "model": "The clean cell has 290 atoms and is 10.9 × 11.5 Å in the plane. It repeats 15 Å of Si, 5 Å of amorphous SiO₂, 10 Å of amorphous HfO₂ and 5 Å of amorphous SiO₂, with no vacuum. The cell is a periodic stack of 15 Å of Si(110), at its own r²SCAN lattice in the plane, and 10 Å of amorphous HfO₂, of about 8.9 g/cm³, with 5 Å of amorphous SiO₂ between them on each side. The channel's two faces have 20 Si–O and 4 Si–H bonds. The film has just enough oxygen to close every shell. The learned potentials NEP89 and PET-MAD melted the film and cooled it over about 160 ps, with restraints that kept the faces' chosen bonds, the layers and a small dipole, and kept it from crystallising. It was chosen from several such quenches for a clean gap and a weak field in the channel, in r²SCAN. r²SCAN made and undid 24 defects in it, to let it settle, and relaxed its atoms and its period. A real interface has many local structures, and this is only one model.", "method": "Plane-wave PAW DFT in our DFT code, with waves that fade out about a cutoff of 510 eV and end at 561, the one k-point (¼, ¼, ¼) and 0.01 eV of Gaussian smearing. The meta-GGA r²SCAN and the screened hybrid HSE06 each relaxed all the atoms, at a fixed lattice. The learned potential PET-MAD, which knows no charge, relaxed 64 starts near this site and proposed 24 forms. Rough neutral single points, and then the relaxed states' orbitals, suggested which charges could be stable with the Fermi level between about -0.2 and 1.4 eV on HSE06's scale below. No charge past ±4 was tried, nor past ±2 in a cell that differs from the clean one only by an O atom or an added H. r²SCAN relaxed the likeliest forms, and some that were built by rule, with the charge +2, +1, 0, −1, −2, −3 or −4. In each charge that it held, it also relaxed any new form among the lowest two that another learned potential found from those forms and 32 or more distortions. That search had two rounds, whose starts and forms are counted together, repeats included. The second had more and other distortions, and handed up to twice as many forms to r²SCAN. HSE06 relaxed the lowest of them and further starts, with the charge +2, +1, 0, −1, −2 or −3. Each charge's lowest state was then solved again, in every functional, with a free spin and a search for lower electronic states. A charge counts only if it stays at the defect. Its periodic images are removed by this study's own solution of Komsa and Pasquarello's model, with a Gaussian charge and a fitted dipole between layers of calculated permittivity, lined up at the far atoms. As a check, HSE06 relaxed each state again in a cell of twice the area, without that search. A layer's band edges are calculated apart, in the same functional on a k-mesh, and lined up by the potential at its inner atoms. They are the bulk material's, and lack a thin layer's confinement, though a monolayer's are those of the lone sheet. A crystal's have r²SCAN's shift from spin–orbit coupling, which nothing else has, and a glass's lie in the tails of its bands. No energy has vibrations or temperature.", "known_errors": "Against 10 measured levels of dangling bonds at Si and SiC under SiO₂, HSE06 was 0.58 eV off on average (28% of the gap). That failed our check, as it did no better between like cases than predicting no change. On Si its +1/0 levels were on average 0.31 eV too low (28%), and its 0/−1 levels 0.13 eV too high (12%). On SiC those of a C adatom over a second-layer C, which may not be the measured centre, were 2.01 eV too high (62%). Against 46 measured levels of main-group defects in bulk crystals, placed in the middle of such stacks' channels, HSE06 gave a value for 43, and was 0.13 eV off on average (7% of the gap). That missed our marks, but beat predicting no change between like cases. Against 24 measured levels of transition metals placed likewise, HSE06 was 0.18 eV off on average (13% of the gap). That passed our check. Against 9 measured levels in insulators, which are less surely assigned, HSE06 gave a value for 7, and was 0.54 eV off on average (8% of the insulator's calculated gap), mostly too low. That missed our marks, but beat predicting no change between like cases. Against 36 measured valence offsets at insulators, HSE06 was 0.73 eV off on average (36% of their size), mostly too low. That missed our marks, but beat predicting no change between like cases. HSE06's isotropic hyperfine couplings were a median of 22% from 9 measured ones. That missed our marks, but beat predicting no change between like cases. This stack's HSE06 barrier for holes from Si into amorphous SiO₂, as a mean over its interfaces, is 0.91 eV (20%) under the median of 4 laboratories' measurements. This stack's HSE06 barrier for holes from amorphous HfO₂ into amorphous SiO₂, as a mean over its interfaces, is 0.26 eV (25%) under the median of 2 laboratories' measurements. This stack's HSE06 barrier for electrons from the valence edge of Si into amorphous SiO₂, as a mean over its interfaces, is 0.33 eV (8%) under the median of 2 laboratories' measurements. A 4×4 k-mesh moved r²SCAN's formation energies of seven defects by up to 0.03 eV (about 1%) in a stack on Si that is 12 Å wide, and a Si vacancy's by 0.18 eV (about 5%) in one of 11 Å. The search for forms had one round unless the method says two, and it can miss a lower one, above all in a glass. After one round, a harder search put some charge over 0.1 eV lower in r²SCAN in 18 of 70 random defects, by 0.55 eV on average (19% of those formation energies) and up to 1.3. After two, a third round did so in 8 of 50 others, by 0.47 eV on average (23% of those formation energies) and up to 1.0. A state with fewer than two unpaired electrons had our DFT code's light search for lower electronic states, and its standard one lowered none of 180 such states. In 139 defects, VASP's r²SCAN levels on the same structures differed by 0.02 eV on average (0.8% of the first layer's HSE06 gap).", "notes": ["In r²SCAN charge 0 lies 0.17 eV lower, by its relaxation alone, once the defect has moved to a site nearby, which isn't counted here.", "HSE06's charge 0 has opposed spins, and is a broken-symmetry state.", "At a level outside the gap of Si, one of the two charges would in time give its carrier to those bands. It stays at the defect here, since this thin cell's gap is wider or its own atoms hold it."], "conventions": "Edges, levels and orbitals count from each functional's own valence edge of Si, where that layer comes nearest to the defect. A formation energy has the Fermi level there, and exchanges atoms with Si. A solid element has its r²SCAN structure, a dense k-mesh, and no spin unless it's Cr, Mn, Fe, Co or Ni. Atoms keep their numbers in the clean stack. The near atoms' places count from the defect's centre, with z across the layers. Each is at its periodic image nearest that, so a bond may cross the cell's edge. An IAO charge is an atom's charge in our DFT code's intrinsic atomic orbitals. A distortion includes any shift of whole layers against each other, which so small a cell can exaggerate.", "the_site_in_the_clean_stack_in_HSE06": {"atoms": [{"atom": "Si27", "bonds_angstrom": ["Si 2.356", "Si 2.367", "Si 2.379", "Si 2.428"], "bond_angles_degrees": [104.8, 107.3, 107.4, 111.6, 112.6, 112.8], "iao_charge": 0.0}], "distances_between_its_neighbours_angstrom": [3.75, 3.8, 3.82, 3.96, 3.98, 4.0]}, "band_edges_eV": {"HSE06": {"Si": {"valence": 0.0, "conduction": 1.13}, "amorphous HfO₂": {"valence": -2.57, "conduction": 2.98}, "amorphous SiO₂": {"valence": -3.58, "conduction": 3.89}}, "HISS": {"Si": {"valence": 0.0, "conduction": 1.41}, "amorphous HfO₂": {"valence": -2.94, "conduction": 3.41}, "amorphous SiO₂": {"valence": -4.06, "conduction": 4.48}}, "TASK": {"Si": {"valence": 0.0, "conduction": 1.0}, "amorphous HfO₂": {"valence": -2.32, "conduction": 2.99}, "amorphous SiO₂": {"valence": -3.36, "conduction": 5.14}}, "r²SCAN": {"Si": {"valence": 0.0, "conduction": 0.76}, "amorphous HfO₂": {"valence": -2.09, "conduction": 2.36}, "amorphous SiO₂": {"valence": -3.0, "conduction": 3.36}}, "G₀W₀ from HSE06, in the bulk crystal, on HSE06's scale, with no like correction to the defect's levels": {"known_error": "G₀W₀'s edges aren't shown to be better than the hybrids'. It has no vertex terms or vibrations, its gap of Si is 1.41 eV, or 26% over the 1.12 measured at room temperature, and a start from r²SCAN made seven crystals' gaps 6 to 15% narrower.", "Si": {"valence": -0.55, "conduction": 0.86}}}, "lowest held charges as the Fermi level rises through the gap of Si": {"HSE06": ["+1", "0", "−1", "−2"], "HISS": ["+1", "0", "−1"], "TASK": ["0", "−1", "−2"], "r²SCAN": ["0", "−1"]}, "charge_transition_levels": [{"charges": "+2/+1", "eV": {"HSE06": -0.38, "HISS": -0.33, "TASK": -0.61}, "against Si": {"under the valence edge": ["HSE06", "HISS", "TASK"]}, "in_HSE06": {"both_charges_can_be_the_lowest": true, "mass_weighted_distortion_angstrom_root_u": 2.2, "from the edges of Si, eV": {"over_valence": -0.38, "under_conduction": 1.51}, "from the edges of amorphous HfO₂, eV": {"over_valence": 2.19, "under_conduction": 3.36}, "from the edges of amorphous SiO₂, eV": {"over_valence": 3.2, "under_conduction": 4.27}, "at the fixed atoms of charge +2": {"vertical_level_eV": -0.16, "relaxation_energy_eV": 0.21}, "eV in a cell of twice the area": -0.41}}, {"charges": "+1/0", "eV": {"HSE06": 0.09, "HISS": 0.2, "TASK": -0.15, "r²SCAN": -0.08}, "against Si": {"in the gap": ["HSE06", "HISS"], "under the valence edge": ["TASK", "r²SCAN"]}, "in_HSE06": {"both_charges_can_be_the_lowest": true, "mass_weighted_distortion_angstrom_root_u": 2.2, "from the edges of Si, eV": {"over_valence": 0.09, "under_conduction": 1.03}, "from the edges of amorphous HfO₂, eV": {"over_valence": 2.66, "under_conduction": 2.89}, "from the edges of amorphous SiO₂, eV": {"over_valence": 3.67, "under_conduction": 3.8}, "at the fixed atoms of charge +1": {"vertical_level_eV": 0.28, "relaxation_energy_eV": 0.19}, "at the fixed atoms of charge 0": {"vertical_level_eV": -0.08, "relaxation_energy_eV": 0.17}, "eV in a cell of twice the area": 0.04}}, {"charges": "0/−1", "eV": {"HSE06": 0.71, "HISS": 1.07, "TASK": 0.5, "r²SCAN": 0.49}, "against Si": {"in the gap": ["HSE06", "HISS", "TASK", "r²SCAN"]}, "in_HSE06": {"both_charges_can_be_the_lowest": true, "mass_weighted_distortion_angstrom_root_u": 2.6, "from the edges of Si, eV": {"over_valence": 0.71, "under_conduction": 0.42}, "from the edges of amorphous HfO₂, eV": {"over_valence": 3.28, "under_conduction": 2.27}, "from the edges of amorphous SiO₂, eV": {"over_valence": 4.29, "under_conduction": 3.18}, "at the fixed atoms of charge 0": {"vertical_level_eV": 0.96, "relaxation_energy_eV": 0.26}, "at the fixed atoms of charge −1": {"vertical_level_eV": 0.44, "relaxation_energy_eV": 0.27}, "eV in a cell of twice the area": 0.71}}, {"charges": "−1/−2", "eV": {"HSE06": 1.06, "HISS": 1.5, "TASK": 0.85, "r²SCAN": 0.83}, "against Si": {"in the gap": ["HSE06", "TASK"], "over the conduction edge": ["HISS", "r²SCAN"]}, "in_HSE06": {"both_charges_can_be_the_lowest": true, "from the edges of Si, eV": {"over_valence": 1.06, "under_conduction": 0.06}, "from the edges of amorphous HfO₂, eV": {"over_valence": 3.63, "under_conduction": 1.92}, "from the edges of amorphous SiO₂, eV": {"over_valence": 4.64, "under_conduction": 2.83}, "at the fixed atoms of charge −1": {"vertical_level_eV": 1.29, "relaxation_energy_eV": 0.22}, "at the fixed atoms of charge −2": {"vertical_level_eV": 0.7, "relaxation_energy_eV": 0.37}, "eV in a cell of twice the area": 1.08}}], "U = E(q+1) + E(q−1) − 2E(q), in eV, by q": {"+1": {"HSE06": 0.47, "HISS": 0.52, "TASK": 0.46}, "0": {"HSE06": 0.62, "HISS": 0.88, "TASK": 0.65, "r²SCAN": 0.57}, "−1": {"HSE06": 0.35, "HISS": 0.43, "TASK": 0.35, "r²SCAN": 0.34}}, "charge_states": [{"charge": "+2", "formation_energy_eV": {"HSE06": 4.21, "HISS": 4.32}, "in_HSE06": {"net_spin_moment_mu_B": 0, "atoms": [{"atom": "Si29", "bonds_angstrom": {"Si37": 2.364, "Si28": 2.386, "Si18": 2.431}, "bond_angles_degrees": [97.8, 99.5, 107.3], "iao_charge": -0.04, "iao_charge_in_the_clean_stack": 0.0}, {"atom": "Si26", "bonds_angstrom": {"Si42": 2.309, "Si15": 2.313, "Si30": 2.323}, "bond_angles_degrees": [113.2, 119.1, 119.5], "iao_charge": 0.16, "iao_charge_in_the_clean_stack": 0.0}, {"atom": "Si38", "bonds_angstrom": {"Si53": 2.373, "Si43": 2.375, "Si48": 2.467}, "bond_angles_degrees": [100.4, 103.1, 108.7], "iao_charge": -0.01, "iao_charge_in_the_clean_stack": 0.0}, {"atom": "Si17", "bonds_angstrom": {"Si24": 2.327, "Si21": 2.34, "Si5": 2.448}, "bond_angles_degrees": [116.5, 121.1, 121.6], "iao_charge": 0.22, "iao_charge_in_the_clean_stack": -0.03}], "distances_across_the_defect_angstrom": {"Si29–Si38": 2.89, "Si29–Si26": 3.93, "Si26–Si38": 4.03, "Si29–Si17": 4.45, "Si38–Si17": 4.48, "Si26–Si17": 4.86}, "largest_move_of_a_host_atom_angstrom": {"within 5 Å": 0.65, "beyond": 0.26}, "localised_orbitals": [{"eV": -0.14, "spin": "both", "filling": 0.0, "share_on_the_near_atoms": 0.66, "largest_shares": {"Si17": 0.42}}, {"eV": 0.12, "spin": "both", "filling": 0.0, "share_on_the_near_atoms": 0.62, "largest_shares": {"Si26": 0.33}}, {"eV": 0.68, "spin": "both", "filling": 0.0, "share_on_the_near_atoms": 0.65, "largest_shares": {"Si38": 0.2, "Si29": 0.18, "Si48": 0.06, "Si18": 0.06}}], "included_correction_for_periodic_images_eV": -0.18, "near_atoms_angstrom": {"Si29": [-1.07, -1.64, 0.5], "Si38": [1.04, -0.24, 1.91], "Si26": [-1.62, 2.25, 0.17], "Si17": [1.77, 0.0, -2.5], "Si18": [-2.5, -1.75, -1.46], "Si48": [2.51, 1.74, 1.9], "Si28": [0.01, -3.74, 0.24], "Si15": [-2.7, 1.96, -1.85], "Si24": [2.83, -1.95, -1.78], "Si43": [2.65, -1.97, 2.03], "Si30": [0.03, 3.88, 0.1], "Si21": [2.8, 2.02, -1.93], "Si37": [-2.71, -1.89, 2.19], "Si42": [-2.77, 1.9, 2.14], "Si53": [-0.07, -0.08, 4.0], "Si5": [-0.09, -0.09, -4.09], "Si1": [-1.36, -1.96, -3.47]}}, "change of HSE06's formation energy in a cell of twice the area, eV": 0.08}, {"charge": "+1", "formation_energy_eV": {"HSE06": 3.83, "HISS": 3.99, "r²SCAN": 3.82}, "in_HSE06": {"net_spin_moment_mu_B": 1, "atoms": [{"atom": "Si29", "bonds_angstrom": {"Si37": 2.366, "Si28": 2.389, "Si18": 2.439}, "bond_angles_degrees": [97.5, 98.7, 107.3], "iao_charge": -0.02, "iao_charge_in_the_clean_stack": 0.0}, {"atom": "Si26", "bonds_angstrom": {"Si15": 2.309, "Si42": 2.317, "Si30": 2.324}, "bond_angles_degrees": [113.7, 118.6, 119.2], "iao_charge": 0.17, "iao_charge_in_the_clean_stack": 0.0}, {"atom": "Si38", "bonds_angstrom": {"Si53": 2.372, "Si43": 2.382, "Si48": 2.484}, "bond_angles_degrees": [99.1, 102.5, 108.2], "iao_charge": 0.0, "iao_charge_in_the_clean_stack": 0.0}, {"atom": "Si17", "bonds_angstrom": {"Si21": 2.346, "Si24": 2.355, "Si5": 2.375}, "bond_angles_degrees": [111.1, 118.6, 120.5], "iao_charge": -0.07, "iao_charge_in_the_clean_stack": -0.03}], "distances_across_the_defect_angstrom": {"Si29–Si38": 2.83, "Si29–Si26": 3.93, "Si26–Si38": 4.0, "Si29–Si17": 4.17, "Si38–Si17": 4.23, "Si26–Si17": 4.55}, "largest_move_of_a_host_atom_angstrom": {"within 5 Å": 0.54, "beyond": 0.27}, "hirshfeld_spins": {"Si17": 0.56}, "hyperfine_couplings_MHz": [{"atom": "Si17", "isotope": "Si-29", "isotropic": -174.0, "principal_values": [-310.9, -106.6, -104.6]}, {"atom": "Si12", "isotope": "Si-29", "isotropic": -33.8, "principal_values": [-42.0, -30.3, -29.1]}, {"atom": "Si5", "isotope": "Si-29", "isotropic": -37.7, "principal_values": [-41.8, -37.7, -33.5]}, {"atom": "Si7", "isotope": "Si-29", "isotropic": -30.7, "principal_values": [-39.4, -26.9, -25.6]}], "localised_orbitals": [{"eV": -0.63, "spin": "up", "filling": 1.0, "share_on_the_near_atoms": 0.6, "largest_shares": {"Si17": 0.37}}, {"eV": 0.3, "spin": "down", "filling": 0.0, "share_on_the_near_atoms": 0.63, "largest_shares": {"Si26": 0.35}}, {"eV": 0.33, "spin": "up", "filling": 0.0, "share_on_the_near_atoms": 0.63, "largest_shares": {"Si26": 0.36}}, {"eV": 0.9, "spin": "down", "filling": 0.0, "share_on_the_near_atoms": 0.68, "largest_shares": {"Si17": 0.38, "Si5": 0.06}}], "included_correction_for_periodic_images_eV": -0.04, "near_atoms_angstrom": {"Si29": [-1.05, -1.63, 0.51], "Si38": [1.0, -0.25, 1.88], "Si26": [-1.6, 2.25, 0.15], "Si17": [1.54, 0.04, -2.3], "Si18": [-2.49, -1.73, -1.45], "Si48": [2.5, 1.73, 1.88], "Si28": [0.03, -3.74, 0.23], "Si15": [-2.7, 1.96, -1.86], "Si24": [2.82, -1.88, -1.82], "Si43": [2.65, -1.96, 2.02], "Si30": [0.04, 3.89, 0.08], "Si21": [2.79, 1.99, -1.97], "Si37": [-2.71, -1.9, 2.18], "Si42": [-2.76, 1.89, 2.12], "Si53": [-0.06, -0.08, 4.0], "Si5": [-0.07, -0.08, -4.04], "Si1": [-1.36, -1.95, -3.47]}}, "change of HSE06's formation energy in a cell of twice the area, eV": 0.05, "higher_forms_without_the_electronic_search": {"r²SCAN": [{"eV_higher": 0.86, "net_spin_moment_mu_B": 1, "new_bonds_angstrom": {"Si18–Si28": 2.51, "Si26–Si29": 2.43, "Si29–Si38": 2.52}, "broken_bonds_angstrom": {"Si18–Si23": 3.47, "Si28–Si29": 3.47}}]}}, {"charge": "0", "formation_energy_eV": {"HSE06": 3.92, "HISS": 4.19, "r²SCAN": 3.74}, "in_HSE06": {"net_spin_moment_mu_B": 0, "atoms": [{"atom": "Si29", "bonds_angstrom": {"Si37": 2.372, "Si28": 2.373, "Si18": 2.447}, "bond_angles_degrees": [97.3, 97.4, 107.1], "iao_charge": 0.0, "iao_charge_in_the_clean_stack": 0.0}, {"atom": "Si26", "bonds_angstrom": {"Si15": 2.325, "Si30": 2.33, "Si42": 2.346}, "bond_angles_degrees": [109.4, 112.0, 113.0], "iao_charge": -0.05, "iao_charge_in_the_clean_stack": 0.0}, {"atom": "Si38", "bonds_angstrom": {"Si43": 2.375, "Si53": 2.376, "Si48": 2.495}, "bond_angles_degrees": [98.6, 101.3, 108.0], "iao_charge": 0.01, "iao_charge_in_the_clean_stack": 0.0}, {"atom": "Si17", "bonds_angstrom": {"Si21": 2.345, "Si24": 2.359, "Si5": 2.372}, "bond_angles_degrees": [111.0, 118.4, 120.3], "iao_charge": -0.07, "iao_charge_in_the_clean_stack": -0.03}], "distances_across_the_defect_angstrom": {"Si29–Si38": 2.76, "Si29–Si26": 3.7, "Si26–Si38": 3.76, "Si29–Si17": 4.15, "Si38–Si17": 4.19, "Si26–Si17": 4.27}, "largest_move_of_a_host_atom_angstrom": {"within 5 Å": 0.57, "beyond": 0.29}, "hirshfeld_spins": {"Si17": -0.54, "Si26": 0.45}, "localised_orbitals": [{"eV": -0.39, "spin": "down", "filling": 1.0, "share_on_the_near_atoms": 0.43, "largest_shares": {"Si17": 0.24}}, {"eV": -0.05, "spin": "up", "filling": 1.0, "share_on_the_near_atoms": 0.54, "largest_shares": {"Si26": 0.24, "Si29": 0.04, "Si22": 0.04, "Si25": 0.04}}, {"eV": 1.02, "spin": "down", "filling": 0.0, "share_on_the_near_atoms": 0.65, "largest_shares": {"Si26": 0.28, "Si38": 0.07, "Si29": 0.06}}, {"eV": 1.13, "spin": "up", "filling": 0.0, "share_on_the_near_atoms": 0.69, "largest_shares": {"Si17": 0.42, "Si5": 0.07}}, {"eV": 1.24, "spin": "up", "filling": 0.0, "share_on_the_near_atoms": 0.61, "largest_shares": {"Si38": 0.18, "Si29": 0.16, "Si48": 0.07, "Si18": 0.05}}], "included_correction_for_periodic_images_eV": 0.0, "near_atoms_angstrom": {"Si29": [-1.01, -1.63, 0.54], "Si38": [0.99, -0.29, 1.86], "Si26": [-1.41, 2.02, 0.11], "Si17": [1.53, 0.05, -2.27], "Si18": [-2.47, -1.72, -1.42], "Si48": [2.48, 1.71, 1.87], "Si28": [0.01, -3.75, 0.24], "Si15": [-2.7, 2.01, -1.82], "Si24": [2.81, -1.87, -1.8], "Si30": [0.01, 3.87, 0.08], "Si43": [2.65, -1.97, 2.02], "Si42": [-2.73, 1.91, 2.05], "Si37": [-2.7, -1.9, 2.18], "Si21": [2.79, 2.0, -1.96], "Si53": [-0.06, -0.09, 3.99], "Si5": [-0.08, -0.06, -4.01], "Si1": [-1.35, -1.93, -3.45]}}, "change of HSE06's formation energy in a cell of twice the area, eV": 0.0, "higher_forms_without_the_electronic_search": {"r²SCAN": [{"eV_higher": 0.17, "net_spin_moment_mu_B": 0}]}}, {"charge": "−1", "formation_energy_eV": {"HSE06": 4.63, "HISS": 5.26, "r²SCAN": 4.24}, "in_HSE06": {"net_spin_moment_mu_B": 1, "atoms": [{"atom": "Si29", "bonds_angstrom": {"Si28": 2.378, "Si37": 2.38, "Si18": 2.45}, "bond_angles_degrees": [96.5, 96.9, 106.4], "iao_charge": 0.03, "iao_charge_in_the_clean_stack": 0.0}, {"atom": "Si26", "bonds_angstrom": {"Si15": 2.329, "Si30": 2.336, "Si42": 2.359}, "bond_angles_degrees": [107.7, 109.4, 110.9], "iao_charge": -0.07, "iao_charge_in_the_clean_stack": 0.0}, {"atom": "Si38", "bonds_angstrom": {"Si53": 2.379, "Si43": 2.381, "Si48": 2.503}, "bond_angles_degrees": [97.8, 100.8, 107.3], "iao_charge": 0.03, "iao_charge_in_the_clean_stack": 0.0}, {"atom": "Si17", "bonds_angstrom": {"Si21": 2.36, "Si5": 2.36, "Si24": 2.388}, "bond_angles_degrees": [103.1, 110.6, 113.2], "iao_charge": -0.3, "iao_charge_in_the_clean_stack": -0.03}], "distances_across_the_defect_angstrom": {"Si29–Si38": 2.7, "Si29–Si26": 3.61, "Si26–Si38": 3.66, "Si29–Si17": 3.8, "Si26–Si17": 3.83, "Si38–Si17": 3.86}, "largest_move_of_a_host_atom_angstrom": {"within 5 Å": 0.58, "beyond": 0.3}, "hirshfeld_spins": {"Si26": 0.41, "Si17": 0.08}, "hyperfine_couplings_MHz": [{"atom": "Si26", "isotope": "Si-29", "isotropic": -358.7, "principal_values": [-459.6, -309.1, -307.5]}, {"atom": "Si17", "isotope": "Si-29", "isotropic": -108.6, "principal_values": [-126.0, -100.5, -99.4]}, {"atom": "Si47", "isotope": "Si-29", "isotropic": -39.1, "principal_values": [-48.7, -34.9, -33.8]}, {"atom": "Si29", "isotope": "Si-29", "isotropic": -22.8, "principal_values": [-24.5, -22.3, -21.6]}], "localised_orbitals": [{"eV": 0.11, "spin": "up", "filling": 1.0, "share_on_the_near_atoms": 0.58, "largest_shares": {"Si17": 0.17, "Si26": 0.1, "Si29": 0.05, "Si5": 0.03}}, {"eV": 0.34, "spin": "down", "filling": 1.0, "share_on_the_near_atoms": 0.7, "largest_shares": {"Si17": 0.35, "Si5": 0.06}}, {"eV": 0.45, "spin": "up", "filling": 1.0, "share_on_the_near_atoms": 0.68, "largest_shares": {"Si17": 0.25, "Si26": 0.17, "Si5": 0.04, "Si24": 0.04}}, {"eV": 1.29, "spin": "down", "filling": 0.0, "share_on_the_near_atoms": 0.65, "largest_shares": {"Si26": 0.26, "Si17": 0.06, "Si38": 0.05, "Si29": 0.05}}, {"eV": 1.49, "spin": "up", "filling": 0.0, "share_on_the_near_atoms": 0.57, "largest_shares": {"Si38": 0.16, "Si29": 0.14, "Si48": 0.07, "Si18": 0.05}}, {"eV": 1.54, "spin": "down", "filling": 0.0, "share_on_the_near_atoms": 0.56, "largest_shares": {"Si38": 0.13, "Si29": 0.12, "Si26": 0.06, "Si48": 0.06}}], "included_correction_for_periodic_images_eV": -0.04, "near_atoms_angstrom": {"Si29": [-0.99, -1.62, 0.53], "Si38": [0.97, -0.3, 1.83], "Si26": [-1.34, 1.94, 0.09], "Si17": [1.28, 0.09, -2.0], "Si18": [-2.46, -1.71, -1.43], "Si48": [2.47, 1.7, 1.84], "Si24": [2.76, -1.78, -1.82], "Si28": [0.02, -3.75, 0.22], "Si15": [-2.69, 2.01, -1.82], "Si30": [0.01, 3.85, 0.06], "Si43": [2.65, -1.97, 2.0], "Si42": [-2.71, 1.9, 2.01], "Si21": [2.75, 1.93, -1.99], "Si37": [-2.7, -1.91, 2.16], "Si5": [-0.02, -0.06, -3.96], "Si53": [-0.06, -0.09, 3.97], "Si1": [-1.34, -1.92, -3.45]}}, "change of HSE06's formation energy in a cell of twice the area, eV": 0.01, "higher_forms_without_the_electronic_search": {"r²SCAN": [{"eV_higher": 0.24, "net_spin_moment_mu_B": 1}, {"eV_higher": 0.66, "net_spin_moment_mu_B": 1, "new_bonds_angstrom": {"Si17–Si18": 2.4, "Si18–Si26": 2.45, "Si29–Si38": 2.5}, "broken_bonds_angstrom": {"Si18–Si20": 4.59, "Si18–Si23": 3.63}}, {"eV_higher": 1.02, "net_spin_moment_mu_B": 1, "new_bonds_angstrom": {"Si18–Si26": 2.53, "Si20–Si29": 2.52}, "broken_bonds_angstrom": {"Si18–Si20": 3.7}}]}}, {"charge": "−2", "formation_energy_eV": {"HSE06": 5.69, "HISS": 6.77, "r²SCAN": 5.07}, "in_HSE06": {"net_spin_moment_mu_B": 0, "atoms": [{"atom": "Si29", "bonds_angstrom": {"Si28": 2.345, "Si37": 2.372, "Si18": 2.412}, "bond_angles_degrees": [97.4, 98.4, 108.6], "iao_charge": -0.05, "iao_charge_in_the_clean_stack": 0.0}, {"atom": "Si26", "bonds_angstrom": {"Si30": 2.343, "Si42": 2.374, "Si15": 2.43}, "bond_angles_degrees": [99.0, 100.0, 108.2], "iao_charge": -0.11, "iao_charge_in_the_clean_stack": 0.0}, {"atom": "Si38", "bonds_angstrom": {"Si53": 2.431, "Si43": 2.528, "Si48": 2.55}, "bond_angles_degrees": [89.1, 95.9, 96.5], "iao_charge": 0.08, "iao_charge_in_the_clean_stack": 0.0}, {"atom": "Si17", "bonds_angstrom": {"Si5": 2.35, "Si21": 2.366, "Si24": 2.37}, "bond_angles_degrees": [103.8, 110.1, 112.6], "iao_charge": -0.32, "iao_charge_in_the_clean_stack": -0.03}], "distances_across_the_defect_angstrom": {"Si29–Si38": 2.65, "Si26–Si38": 2.83, "Si29–Si26": 3.49, "Si38–Si17": 3.59, "Si26–Si17": 3.73, "Si29–Si17": 3.83}, "largest_move_of_a_host_atom_angstrom": {"within 5 Å": 0.75, "beyond": 0.25}, "localised_orbitals": [{"eV": 0.54, "spin": "both", "filling": 1.0, "share_on_the_near_atoms": 0.69, "largest_shares": {"Si17": 0.29, "Si29": 0.06, "Si5": 0.06}}, {"eV": 0.74, "spin": "both", "filling": 1.0, "share_on_the_near_atoms": 0.65, "largest_shares": {"Si26": 0.14, "Si17": 0.11, "Si29": 0.07, "Si43": 0.05}}, {"eV": 1.77, "spin": "both", "filling": 0.0, "share_on_the_near_atoms": 0.5, "largest_shares": {"Si38": 0.12, "Si26": 0.07, "Si29": 0.07, "Si48": 0.06}}], "included_correction_for_periodic_images_eV": -0.14, "near_atoms_angstrom": {"Si38": [0.71, -0.06, 1.55], "Si26": [-1.08, 1.75, 0.3], "Si29": [-1.04, -1.74, 0.47], "Si17": [1.32, 0.02, -1.98], "Si18": [-2.48, -1.81, -1.46], "Si15": [-2.51, 1.88, -1.66], "Si48": [2.48, 1.76, 1.84], "Si43": [2.5, -1.8, 1.91], "Si24": [2.79, -1.83, -1.84], "Si30": [0.01, 3.81, 0.1], "Si28": [-0.01, -3.83, 0.21], "Si53": [-0.09, -0.03, 3.85], "Si42": [-2.7, 1.93, 2.02], "Si21": [2.77, 1.89, -1.97], "Si5": [0.03, -0.11, -3.94], "Si37": [-2.73, -1.93, 2.12], "Si1": [-1.31, -1.97, -3.46]}}, "change of HSE06's formation energy in a cell of twice the area, eV": 0.02}], "charges_tried_and_not_held": {"HSE06": {"−3": "the charge or a change of bonds went elsewhere in the stack"}, "r²SCAN": {"+2": "a hole lay in the stack's own filled states, wholly or in part", "−3": "the charge or a change of bonds went elsewhere in the stack", "−4": "an electron lay in the stack's own empty states, wholly or in part"}}, "agreement_of_the_functionals": {"formation_energies_of_one_sign": "5 of 5"}, "run_times": ["r²SCAN relaxation in our DFT code (290 atoms): 198 s on 16 vCPUs (AMD EPYC).", "search of the defect's forms with the learned potential PET-MAD, 2 runs (289 atoms): 443 to 808 s each on 16 vCPUs (AMD EPYC).", "r²SCAN single point with a search for lower states in our DFT code (290 atoms): 184 s on 32 vCPUs (AMD EPYC).", "r²SCAN rough single points on the proposed forms in our DFT code, 3 runs (289 atoms): 265 to 339 s each on 16 vCPUs (Intel Xeon 6975P-C).", "r²SCAN relaxation in our DFT code, 64 runs (289 atoms): 16 to 58 s each on one H100.", "relaxations with a learned potential, and not DFT, 10 runs (289 atoms): 6 to 13 s each on one shared H100.", "r²SCAN single point with a search for lower states in our DFT code, 21 runs (289 atoms): 19 to 68 s each on one H100.", "HSE06 relaxation in our DFT code (290 atoms): 464 s on 32 vCPUs (AMD EPYC).", "HSE06 single point with a search for lower states in our DFT code (290 atoms): 86 s on one H200.", "HSE06 relaxation in our DFT code, 12 runs (289 to 580 atoms): 25 to 180 s each on one H100.", "HSE06 single point with a search for lower states in our DFT code, 12 runs (289 atoms): 61 to 114 s each on one H100.", "HISS single point with a search for lower states in our DFT code, 5 runs (289 atoms): 78 to 104 s each on one H100.", "HISS single point with a search for lower states in our DFT code (290 atoms): 100 s on one H200.", "TASK single point with a search for lower states in our DFT code, 5 runs (289 atoms): 20 to 46 s each on one H100.", "TASK single point with a search for lower states in our DFT code (290 atoms): 185 s on 32 vCPUs (AMD EPYC)."]}